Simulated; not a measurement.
{"fragment": "Al(EtCp)", "formula": "AlC7H9", "abbreviations": {"EtCp": "ethylcyclopentadienyl, C7H9"}, "face": "RuAl(110)", "about": "Part of a network of reactions for the thermal atomic layer deposition of RuAl on itself. The slab was cut from the crystal at rev-vdW-DF2's lattice (a = 2.993 Å), and is 6.3 Å thick, with its lowest 50% of atoms held and Al and Ru outermost. In rev-vdW-DF2 its surface energy is 42% above that of the lowest face that was tried, (100), at chemical potentials midway between those of the film's equilibria with its two neighbouring solids. In rev-vdW-DF2's tests of this slab with Cl, CO and an adatom, a finer k-mesh than the energies' moved an energy of adsorption by up to 0.007 eV (0.4%), a wider cell (where the site was the same) by 0.01 eV (0.6%), and more held layers by 0.05 eV (2.7%), where the percentages are of those energies' mean size. The clean slab has no moment in rev-vdW-DF2, but r²SCAN+rVV10 has a magnetic state that is 1 meV an atom lower, which isn't used.", "method": "Plane-wave PAW DFT. rev-vdW-DF2 made the structures and vibrations, from starts that learned potentials proposed, and r²SCAN+rVV10, optB88-vdW and RPBE are single points on those structures. optB88-vdW is close kin to rev-vdW-DF2, so their agreement shows little, and RPBE has no dispersion, so it binds large fragments too weakly. A star marks what is adsorbed. Each fragment is alone in its cell on a clean face, where a film that grows is crowded and rough. Energies are electronic, with no zero-point energy unless they say so. The slab is Al32Ru32, with its lowest 32 atoms held, in a cell of 1.01 nm² by 25 Å, with a dipole correction. Its k-mesh is 2×2 shifted for structures and 3×3 for energies, which are extrapolated from a Gaussian smearing of 0.2 eV. Each energy had a search for lower electronic states. rev-vdW-DF2's also tested for a magnet, and the other methods have spin only where it found one. Free molecules and solids were relaxed in rev-vdW-DF2 too, in cells and meshes of their own, and each method has one cutoff for them and the slab. Atoms count as bonded within 1.22 times the sum of their covalent radii plus 0.1 Å, and hollows of different stacking aren't told apart. Wavenumbers are with the slab held still, so by the reduced mass the stretch of a bond to one of its atoms is too low, by up to about half where that atom is much the lighter.", "search": "The learned potential PET-MAD relaxed 112 starts, which were made by docking it at random sites. It then tried 96 changes to the lowest. Another learned potential relaxed 144 more starts. DFT relaxed 5 of the proposed structures.", "known_errors": ["Against 9 binding energies of H, O and small molecules on Ru, Rh and Ir, derived from measurements, the mean absolute error was 0.33 eV (29% of the mean size) in rev-vdW-DF2, 0.49 (43%) in r²SCAN+rVV10, 0.33 (29%) in optB88-vdW and 0.29 (25%) in RPBE. In rev-vdW-DF2, all of them were too strong. RPBE's error is mostly that of NH₃ and two alkanes, which it binds too weakly or not at all. In rev-vdW-DF2, 7 differences between them of over 0.2 eV (0.61 on average) were 25% off, and 100% had the right sign. So rev-vdW-DF2 missed our pass mark (0.2 eV and 25%, with differences under 50% off and 85% right in sign). Trends between faces are barely tested. No measured case had a halogen, a precursor or a large ligand, or was on Mo or a compound.", "In all 26 whole reactions that were checked against tabulated enthalpies (of metal halides, carbonyls and RuO₄), all four methods put the way from the gaseous precursor to the film too far uphill, by a mean 1.6 to 1.9 eV a molecule (47% to 57% of the mean size). Their spread doesn't show this error, and how it's shared among the steps is unknown.", "A random 75 early fragments were searched again, about three times as hard and from another seed. In rev-vdW-DF2 that found a state over 0.1 eV lower (3% of a mean formation energy) in 6 of them, by at most 0.8 eV. The larger ones among them had had about 50 to 65 starts on PET-MAD, where later ones have 112."], "adsorption_energy_eV": {"reaction": "Al(EtCp)(g) → Al(EtCp)*", "rev-vdW-DF2": -3.23, "r²SCAN+rVV10": -3.75, "optB88-vdW": -3.2, "RPBE": -2.1, "range": "1.65 eV, 54% of their mean size (0.55 eV without RPBE)", "signs": "agree"}, "formation_energy_eV": {"reaction": "Al(solid) + 7 CH4(g) → Al(EtCp)* + 9.5 H2(g)", "rev-vdW-DF2": 4.63, "r²SCAN+rVV10": 5.29, "optB88-vdW": 4.52, "RPBE": 6.61, "range": "2.09 eV, 40% of their mean size (0.77 eV without RPBE)", "signs": "agree"}, "desorption": {"about": "Whole, by detailed balance with an ideal gas, assuming that every collision sticks with no barrier, on 15 sites a nm². It may react sooner. The adsorbate's atoms vibrate harmonically on a rigid slab, with imaginary modes and those under 50 cm⁻¹ raised to that, which understates the entropy of what is loosely bound.", "°C": [200, 300, 400], "rev-vdW-DF2_zero_point_change_on_adsorbing_eV": 0.01, "free_energy_of_adsorption_at_10_Pa_eV": {"rev-vdW-DF2": [-1.83, -1.55, -1.27], "r²SCAN+rVV10": [-2.36, -2.08, -1.8], "optB88-vdW": [-1.81, -1.53, -1.25], "RPBE": [-0.7, -0.42, -0.14]}, "log10_rate_constant_per_s": {"rev-vdW-DF2": [-15.7, -9.8, -5.7], "r²SCAN+rVV10": [-21.3, -14.4, -9.7], "optB88-vdW": [-15.4, -9.6, -5.5], "RPBE": [-3.6, 0.1, 2.7], "range": [17.7, 14.5, 12.4], "range_without_RPBE": [5.9, 4.8, 4.2]}}, "in_rev-vdW-DF2": {"bonded": "Al to 2 Al and 2 Ru", "bonds_to_the_slab_Å": {"Al1–Ru(s)": [2.48, 2.49], "Al1–Al(s)": [2.83, 2.96]}, "own_bonds_Å": {"C2–C6": 1.52, "Al1–C9": 2.34, "C6–C9": 1.5, "Al1–C10": 2.28, "C9–C10": 1.43, "Al1–C12": 2.22, "C10–C12": 1.43, "Al1–C14": 2.22, "C12–C14": 1.42, "Al1–C16": 2.28, "C9–C16": 1.43, "C14–C16": 1.43}, "bader_charge_e": 0.93, "bader_charges_e": {"Al1": 1.7, "C2": 0.02, "C6": 0.05, "C9": -0.16, "C10": -0.21, "C12": -0.24, "C14": -0.24, "C16": -0.21}, "work_function_eV": {"clean": 4.91, "with_it": 4.07}, "d_band_centre_of_the_bonded_atoms_when_clean_eV": -0.83, "largest_move_of_a_slab_atom_Å": 0.09, "wavenumbers_cm-1": "37 43 58 97 122 131 151 192 219 255 267 327 414 448 588 595 615 743 776 794 835 846 870 904 973 1016 1036 1042 1050 1057 1190 1218 1230 1296 1330 1338 1362 1385 1400 1409 1432 1468 2733 2778 2930 2966 3022 3131 3140 3147 3156", "poses_and_their_eV_above_it_on_the_structures_mesh": [["Al to 2 Al and 2 Ru", 0.0], ["Al to 2 Al and 2 Ru", 0.03]], "structure_Å": "Al1 0.00 0.00 1.95; C2 -2.63 2.99 3.23; H3 -3.63 3.44 3.16; H4 -2.09 3.24 2.28; H5 -2.09 3.49 4.04; C6 -2.72 1.48 3.43; H7 -3.25 1.03 2.55; H8 -3.37 1.26 4.29; C9 -1.41 0.79 3.64; C10 -1.23 -0.63 3.76; H11 -2.02 -1.37 3.67; C12 0.16 -0.90 3.97; H13 0.60 -1.88 4.08; C14 0.85 0.35 3.97; H15 1.92 0.49 4.07; C16 -0.12 1.38 3.75; H17 0.11 2.44 3.65; Al(s) -1.62 1.13 -0.08; Al(s) 1.80 -1.29 -0.01; Ru(s) 0.99 1.19 0.01; Ru(s) -0.81 -1.36 0.03"}, "run_times": ["a search for a fragment's poses with the learned potential PET-MAD (81 atoms): 445 s on 16 vCPUs (Intel Xeon).", "relaxations with a learned potential, and not DFT (81 atoms): 15 s on one shared H100.", "rev-vdW-DF2 relaxation of a slab, 6 runs (64 to 81 atoms): 22 to 341 s each on 16 vCPUs (AMD EPYC, Intel Xeon).", "rev-vdW-DF2 single point on a slab, with a search for lower electronic states, 3 runs (64 to 81 atoms): 15 to 615 s each on 16 vCPUs (AMD EPYC, Intel Xeon).", "r²SCAN+rVV10 single point on a slab, with a search for lower electronic states, 2 runs (64 to 81 atoms): 202 to 346 s each on 16 vCPUs (Intel Xeon).", "optB88-vdW single point on a slab, with a search for lower electronic states, 2 runs (64 to 81 atoms): 29 to 125 s each on 16 vCPUs (AMD EPYC, Intel Xeon).", "RPBE single point on a slab, with a search for lower electronic states, 2 runs (64 to 81 atoms): 24 to 38 s each on 16 vCPUs (AMD EPYC).", "rev-vdW-DF2 force constants of an adsorbate by finite differences in the DFT code, 3 runs (81 atoms): 347 to 732 s each on 16 vCPUs (AMD EPYC, Intel Xeon)."]}